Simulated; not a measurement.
{"formula": "PuSeF", "space_group": "P2_1/m", "property": "orbital make-up of the electronic states", "method": {"name": "r²SCAN, with Löwdin's projections of the states", "program": "our DFT code", "known_error": "In our tests on 61 crystals, our DFT code and VASP agreed within 0.05 eV on a centre and 1 point on a share nine times in ten, but another choice of orbitals often changes a share by 10 to 60% of itself, and typically moves a centre by 0.1 eV, or by 0.3 for an early metal's d and 0.7 for a metal's p."}, "notes": ["Our DFT code projects the states on free atoms' orbitals, made orthogonal by Löwdin's method, and our own script averages over energy, so counts and shares are approximate.", "A shell's centre is the mean energy of the middle 80% of its filled states, over all its element's atoms, and its marks are the means around their 10% and 90% points. Its count includes its share of the bonds, so a formally empty shell has one too.", "What a shell has below the lowest energy that is counted, as in the 2s bands of N, O and F, is left out, so its count can be short.", "Energies are from the valence-band top, and states are counted down to −12 eV. A shell may have gaps between its marks, so its centre is a mean and needn't be a level. Weight in a distant band can pull a mark far out, and the centre too.", "In reality the 5f states of Pu are much changed by spin–orbit coupling and by correlation, which are left out, so their figures are only a rough guide.", "The shares of the highest filled and the lowest empty state are means over any states that are degenerate with them. Those within 0.3 eV can differ, since a flatter band nearby can outweigh that state.", "The rest of the states lies in shells that aren't named, such as most elements' outer s, or in no orbital, as between the atoms. Most metals' empty p shells aren't projected on, so their neighbours' counts and shares take in part of that weight.", "The d shell of Pu is wide enough to take in part of the neighbours' states, so its weight in the filled states can be too high.", "These states are calculated without spin–orbit coupling, which would split Se 4p.", "The remaining notes are on the crystal's structure and ground state.", "A partly filled 5f shell has several states in r²SCAN, and a calculation can end in one that is up to 0.1 eV per atom above the lowest, with another gap and another ranking of the magnetic orders.", "r²SCAN puts the filled 5f levels of plutonium too high and the empty ones too low, so the real gap may be much wider than r²SCAN's.", "r²SCAN can choose the wrong magnetic order, or give one to a crystal that really has none."], "caution": "The crystal's structure or ground state is in some doubt; see the notes after the results.", "values": {"filled_shells": {"Pu 6d": {"electrons_per_atom": 1.3, "centre_eV": -3.79, "lower_mark_eV": -7.2, "upper_mark_eV": -1.9}, "Pu 5f": {"electrons_per_atom": 5.3, "centre_eV": -0.99, "lower_mark_eV": -2.2, "upper_mark_eV": -0.5}, "Se 4p": {"electrons_per_atom": 4.5, "centre_eV": -2.61, "lower_mark_eV": -3.7, "upper_mark_eV": -1.7}, "F 2p": {"electrons_per_atom": 5.5, "centre_eV": -6.64, "lower_mark_eV": -7.6, "upper_mark_eV": -5.9}}, "shares_within_0.3_eV_of_the_valence_band_top_percent": {"Pu 5f": 58, "Se 4p": 33, "Pu 6d": 5, "F 2p": 2, "the rest": 2}, "shares_within_0.3_eV_of_the_conduction_band_bottom_percent": {"Pu 5f": 92, "Pu 6d": 5, "Se 4p": 1, "F 2p": 1, "the rest": 1}, "shares_of_the_highest_filled_state_percent": {"Pu 5f": 51, "Se 4p": 41, "Pu 6d": 3, "F 2p": 3, "the rest": 1}, "shares_of_the_lowest_empty_state_percent": {"Pu 5f": 91, "Pu 6d": 8}}, "structure": {"cell": {"a": 5.74, "b": 4.239, "c": 6.506, "beta": 112.17}, "sites": [["Pu", "2e", 0.161, 0.25, 0.2925], ["Se", "2e", 0.6873, 0.25, 0.3542], ["F", "2e", 0.9106, 0.25, 0.8936]], "relaxed_in": "r²SCAN", "starting_structure": "a calculated one from the Alexandria database"}, "ground_state": {"method": "r²SCAN", "program": "our DFT code", "energy_above_hull_meV_per_atom": 41, "magnetic_order": "antiferromagnetic", "kind_of_order_is_decided_in_this_method": false}, "notes_on_the_results": {"notes": ["The remaining notes are on the crystal's structure and ground state.", "The ground state's moments on plutonium are the spins alone, without the orbital moments that spin–orbit coupling brings. The real moments on plutonium, and their order, may be quite different, or they may vanish.", "The magnetic order is undecided, since the lowest states are too close to rank with confidence."]}, "run_times": {"this_property": ["Our DFT code, r²SCAN single point with density of states (12 atoms, 105 k-points, 650-point k-mesh for the density of states, spin-polarised): 3.0 min on 16 vCPUs (Intel Xeon)."]}}